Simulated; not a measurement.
{"material": "MoPt₂Si₃ on Ge(111)", "family": "metallic compounds on silicon and germanium", "design": {"semiconductor": "Ge", "face": "(111)", "contact": "MoPt2Si3"}, "name": "MoPt₂Si₃ on Ge(111)", "semiconductor": "Ge", "semiconductor_face": "(111)", "contact": "MoPt2Si3", "contact_structure": "relaxed from COD 1563776", "contact_space_group": "Pmc2_1", "spin": "none, so any magnetic order is left out", "terminating_element": null, "segregated_element": null, "method": "Periodic cells of alternating semiconductor and contact, each with two interfaces and its own orientation of the contact, which takes the strain. The learned potential PET-MAD chose each cell's endings and arrangement. Our DFT code then relaxed all but the semiconductor's middle in r²SCAN (PAW, 480 eV). A barrier joins r²SCAN's Fermi level to the bulk's HSE06 band edges through the electrostatic potential in that middle, with spin–orbit coupling in the valence edge. It and the interface energy are means of the cell's two interfaces. The interface energy is against the bulk semiconductor and the strained contact, whose strain energy is the learned potential's, at the chemical potentials given, which are in the middle of any range that is left free, and against the pure element for any added atoms. That with no reservoir has each cell at the potentials that favour it least, of those that the two crystals allow. A relaxation has settled once its forces are under 0.12 eV/Å and the next step promises under 0.03 eV, or once they are under 0.35 eV/Å and two steps have gained under 0.03 eV.", "check_against_measurements": {"summary": "This method failed its comparison with measurements on such contacts. Against published barriers of 12 compound contacts on Si and Ge, half of them sputtered nitrides and most with one reading, it was 0.30 eV off (root mean square). The difference between two contacts was 0.36 eV off, which is worse than the 0.26 eV of predicting none, and had the right sign in only 7 of 18 pairs that differ by 0.2 eV or more. Three of the nitrides, including the worst miss, had an amorphous layer at the interface, which the calculation lacks, but it fails without them too. SiGe and interface energies are unchecked. So these values are this method's, and aren't known to be a real contact's.", "properties": {}}, "known_limit": "In the comparison with measurements, six of the seven contacts on Ge whose electron barriers were calculated under 0.35 eV measure 0.49 to 0.60 eV. So a low calculated electron barrier on Ge, or a high one for holes, is probably not a real contact's.", "notes": ["every interface is clean and at 0 K; the search lets the outer 3 to 4 Å of each crystal mix, which for a reactive metal can take up most or all of the contact, as that may be only 11 Å thick", "the search is short and can miss the lowest arrangement, and the barriers have no image lowering or band bending", "the k-mesh is shifted to leave out the zone's centre, so states at a band's very edge aren't sampled; a negative barrier means that the Fermi level lies in the band, and its size is rough", "VASP supplied the band edges' small steps from the k-mesh to the true extrema, and the spin–orbit shift"], "caution": "Some of these results are doubtful; see the notes after them.", "electron_barrier_eV": 0.65, "hole_barrier_eV": 0.0, "hse06_band_gap_eV": 0.65, "interface_energy_J_per_m2": 0.62, "interface_energy_with_no_reservoir_J_per_m2": 2.21, "values_are": "means over the cells", "cells_without_a_result": 0, "barrier_standard_error_eV": 0.1, "barrier_standard_error_is": "from the 0.14 eV by which such a contact's cells usually scatter", "chemical_potentials_against_the_elements_eV": {"Ge": 0.0, "Mo": -1.29, "Pt": -0.65, "Si": -0.43}, "cells": [{"contact_face": "(010)", "contact_strains_percent": [-0.3, -2.7], "area_angstrom2": 111.6, "formula": "Ge120Mo12Pt42Si47", "electron_barrier_eV": 0.65, "hole_barrier_eV": 0.01, "interface_energy_J_per_m2": 0.8, "rough_electron_barriers_at_the_semiconductors_upper_and_lower_faces_from_the_field_in_its_middle_eV": [0.47, 0.82], "k_mesh": [4, 2, 1], "largest_force_eV_per_angstrom": 0.117, "relaxation_settled": true, "thickest_mixed_layer_angstrom": 0.0, "contact_atoms": 101, "contact_atoms_over_3.6_angstrom_from_the_semiconductors": 72, "structure_from_the_learned_potential": {"lattice_angstrom": [[0.0, 6.951, 0.0], [-16.053, 0.0, 0.0], [-3.993, 0.933, 38.648]], "species": ["Pt", "Pt", "Pt", "Pt", "Pt", "Pt", "Pt", "Pt", "Pt", "Pt", "Pt", "Pt", "Si", "Si", "Si", "Si", "Si", "Si", "Si", "Si", "Si", "Pt", "Pt", "Pt", "Pt", "Pt", "Pt", "Si", "Si", "Ge", "Ge", "Ge", "Ge", "Ge", "Ge", "Ge", "Ge", "Ge", "Ge", "Ge", "Ge", "Ge", "Ge", "Ge", "Ge", "Ge", "Ge", "Ge", "Ge", "Ge", "Ge", "Ge", "Ge", "Ge", "Ge", "Ge", "Ge", "Ge", "Ge", "Ge", "Ge", "Ge", "Ge", "Ge", "Ge", "Ge", "Ge", "Ge", "Ge", "Ge", "Ge", "Ge", "Ge", "Ge", "Ge", "Ge", "Ge", "Ge", "Ge", "Ge", "Ge", "Ge", "Ge", "Ge", "Ge", "Ge", "Ge", "Ge", "Ge", "Ge", "Ge", "Ge", "Ge", "Ge", "Ge", "Ge", "Ge", "Ge", "Ge", "Ge", "Ge", "Ge", "Ge", "Ge", "Ge", "Ge", "Ge", "Ge", "Ge", "Ge", "Ge", "Ge", "Ge", "Ge", "Ge", "Ge", "Ge", "Ge", "Ge", "Ge", "Ge", "Ge", "Ge", "Ge", "Ge", "Ge", "Ge", "Ge", "Ge", "Ge", "Ge", "Ge", "Ge", "Ge", "Ge", "Ge", "Ge", "Ge", "Ge", "Ge", "Ge", "Ge", "Ge", "Ge", "Ge", "Ge", "Ge", "Ge", "Ge", "Pt", "Pt", "Pt", "Pt", "Pt", "Pt", "Pt", "Pt", "Pt", "Pt", "Pt", "Pt", "Si", "Si", "Si", "Si", "Si", "Si", "Si", "Si", "Si", "Si", "Si", "Si", "Pt", "Pt", "Pt", "Pt", "Pt", "Pt", "Mo", "Mo", "Mo", "Mo", "Mo", "Mo", "Si", "Si", "Si", "Si", "Si", "Si", "Si", "Si", "Si", "Si", "Si", "Si", "Mo", "Mo", "Mo", "Mo", "Mo", "Mo", "Pt", "Pt", "Pt", "Pt", "Pt", "Pt", "Si", "Si", "Si", "Si", "Si", "Si", "Si", "Si", "Si", "Si", "Si", "Si"], "cartesian_positions_angstrom": [[-0.016, 4.319, -17.204], [-10.698, 0.943, -17.12], [-5.349, 4.285, -17.084], [-10.738, 4.216, -17.086], [-16.039, 0.739, -17.054], [-5.385, 0.923, -17.022], [-2.683, 0.942, -16.653], [-8.065, 0.767, -16.667], [-13.367, 0.913, -16.605], [-8.05, 4.369, -16.598], [-2.672, 4.427, -16.55], [-13.436, 4.236, -16.579], [-9.713, 6.043, -15.843], [-15.057, 2.527, -15.747], [-4.422, 6.056, -15.64], [-15.265, 6.003, -15.532], [-9.72, 2.518, -15.454], [-5.202, 2.702, -15.237], [-6.593, 0.42, -14.826], [-1.022, 4.606, -14.76], [-11.855, 4.111, -14.774], [-7.55, 2.534, -14.451], [-0.916, 2.322, -14.405], [-6.217, 5.107, -14.404], [-11.692, 1.712, -14.359], [-2.489, 6.439, -14.354], [-13.27, 6.043, -14.356], [-3.278, 1.84, -14.097], [-10.9, 6.318, -13.902], [-0.07, 2.335, -12.092], [-7.955, 2.352, -12.045], [-13.963, 5.851, -12.016], [-6.035, 5.711, -12.014], [-2.052, 5.818, -11.986], [-11.984, 2.234, -11.975], [-3.946, 2.277, -11.798], [-10.066, 5.84, -11.735], [-14.039, 3.479, -11.272], [-16.05, 6.952, -11.204], [-7.986, 0.03, -11.13], [-9.999, 3.451, -11.128], [-5.986, 3.442, -11.062], [-4.047, 6.898, -11.053], [-1.971, 3.515, -11.038], [-12.072, 0.015, -10.874], [-14.05, 3.47, -8.746], [-16.048, 0.01, -8.704], [-8.012, 6.954, -8.657], [-10.02, 3.474, -8.656], [-6.001, 3.467, -8.606], [-4.031, 6.933, -8.6], [-1.98, 3.492, -8.591], [-12.056, 0.014, -8.481], [-16.017, 4.654, -7.805], [-2.002, 1.151, -7.804], [-12.05, 4.607, -7.798], [-8.018, 4.636, -7.795], [-14.083, 1.187, -7.783], [-10.009, 1.166, -7.777], [-6.023, 1.154, -7.774], [-4.001, 4.626, -7.767], [-6.02, 1.158, -5.325], [-8.027, 4.634, -5.325], [-2.007, 1.158, -5.325], [-4.013, 4.634, -5.325], [-14.047, 1.158, -5.325], [0.0, 4.634, -5.325], [-10.033, 1.158, -5.325], [-12.04, 4.634, -5.325], [-4.013, 2.317, -4.506], [-6.02, 5.793, -4.506], [0.0, 2.317, -4.506], [-2.007, 5.793, -4.506], [-12.04, 2.317, -4.506], [-14.047, 5.793, -4.506], [-8.027, 2.317, -4.506], [-10.033, 5.793, -4.506], [-4.013, 2.317, -2.048], [-6.02, 5.793, -2.048], [0.0, 2.317, -2.048], [-2.007, 5.793, -2.048], [-12.04, 2.317, -2.048], [-14.047, 5.793, -2.048], [-8.027, 2.317, -2.048], [-10.033, 5.793, -2.048], [-2.007, 3.476, -1.229], [-4.013, 6.951, -1.229], [-14.047, 3.476, -1.229], [0.0, 6.951, -1.229], [-10.033, 3.476, -1.229], [-12.04, 6.951, -1.229], [-6.02, 3.476, -1.229], [-8.027, 6.951, -1.229], [-2.007, 3.476, 1.229], [-4.013, 6.951, 1.229], [-14.047, 3.476, 1.229], [0.0, 6.951, 1.229], [-10.033, 3.476, 1.229], [-12.04, 6.951, 1.229], [-6.02, 3.476, 1.229], [-8.027, 6.951, 1.229], [0.0, 4.634, 2.048], [-2.007, 1.158, 2.048], [-12.04, 4.634, 2.048], [-14.047, 1.158, 2.048], [-8.027, 4.634, 2.048], [-10.033, 1.158, 2.048], [-4.013, 4.634, 2.048], [-6.02, 1.158, 2.048], [0.0, 4.634, 4.506], [-2.007, 1.158, 4.506], [-12.04, 4.634, 4.506], [-14.047, 1.158, 4.506], [-8.027, 4.634, 4.506], [-10.033, 1.158, 4.506], [-4.013, 4.634, 4.506], [-6.02, 1.158, 4.506], [-14.047, 5.793, 5.325], [0.0, 2.317, 5.325], [-10.033, 5.793, 5.325], [-12.04, 2.317, 5.325], [-6.02, 5.793, 5.325], [-8.027, 2.317, 5.325], [-2.007, 5.793, 5.325], [-4.013, 2.317, 5.325], [-6.043, 5.768, 7.736], [-12.038, 2.272, 7.751], [-10.054, 5.808, 7.783], [-4.046, 2.332, 7.79], [-2.025, 5.808, 7.804], [-8.036, 2.33, 7.809], [-16.053, 2.311, 7.84], [-14.048, 5.823, 7.865], [-4.083, 0.004, 8.562], [-10.085, 3.482, 8.562], [-8.012, 6.946, 8.576], [-2.025, 3.487, 8.619], [-13.987, 3.469, 8.636], [-6.046, 3.49, 8.666], [-11.996, 0.01, 8.738], [-0.051, 6.955, 8.736], [-4.756, 0.051, 10.936], [-7.496, 0.046, 10.993], [-10.407, 3.521, 11.009], [-13.156, 3.527, 10.99], [-2.063, 3.522, 11.088], [-5.823, 3.521, 11.148], [-11.261, 0.052, 11.163], [-0.197, 0.042, 11.232], [-9.386, 1.551, 12.15], [-4.026, 5.012, 12.176], [-9.388, 5.473, 12.172], [-4.029, 2.022, 12.194], [-14.718, 5.186, 12.252], [-14.723, 1.849, 12.247], [-1.357, 1.742, 12.674], [-1.355, 5.297, 12.685], [-12.054, 1.845, 12.707], [-12.054, 5.215, 12.715], [-6.733, 5.249, 12.728], [-6.739, 1.804, 12.737], [-3.097, 0.044, 13.451], [-8.439, 3.522, 13.465], [-13.757, 0.048, 13.509], [-13.84, 3.518, 13.727], [-8.458, 0.047, 13.776], [-3.121, 3.526, 13.809], [-4.977, 5.26, 14.482], [-10.319, 1.792, 14.472], [-4.977, 1.796, 14.487], [-10.322, 5.264, 14.482], [-15.707, 1.77, 14.48], [-15.703, 5.281, 14.482], [-1.336, 0.048, 15.123], [-6.674, 3.529, 15.139], [-12.011, 0.054, 15.129], [-11.996, 3.526, 15.171], [-6.642, 0.057, 15.199], [-1.293, 3.526, 15.198], [-4.009, 3.532, 16.175], [-14.703, 3.522, 16.126], [-9.343, 3.528, 16.105], [-4.001, 0.05, 16.106], [-14.698, 0.054, 16.096], [-9.356, 0.054, 16.157], [-2.234, 5.282, 16.554], [-12.932, 5.276, 16.521], [-7.578, 5.26, 16.547], [-2.238, 1.769, 16.547], [-12.925, 1.778, 16.526], [-7.577, 1.804, 16.558], [-4.902, 5.276, 17.732], [-15.618, 5.278, 17.678], [-10.24, 5.255, 17.716], [-4.922, 1.782, 17.705], [-15.592, 1.775, 17.715], [-10.256, 1.799, 17.709], [-6.673, 3.549, 18.122], [-1.323, 3.512, 18.118], [-12.023, 3.534, 18.103], [-6.681, 0.054, 18.158], [-1.318, 0.055, 18.129], [-12.019, 0.042, 18.098], [-3.988, 3.495, 19.114], [-14.678, 3.551, 19.054], [-9.344, 3.514, 19.104], [-3.982, 0.065, 19.071], [-14.693, 0.029, 19.105], [-9.326, 0.059, 19.109], [-2.279, 5.258, 19.729], [-12.983, 5.262, 19.758], [-7.65, 5.253, 19.79], [-2.283, 1.772, 19.788], [-13.013, 1.786, 19.705], [-7.643, 1.828, 19.784], [-5.816, 3.591, 20.628], [-0.448, 3.504, 20.568], [-11.168, 3.528, 20.606], [-5.783, 0.098, 20.631], [-0.405, 0.042, 20.689], [-11.14, 0.003, 20.572]]}, "structure_relaxed_in_r2scan": {"lattice_angstrom": [[0.0, 6.951, 0.0], [-16.053, 0.0, 0.0], [-3.989, 0.971, 38.53]], "species": ["Pt", "Pt", "Pt", "Pt", "Pt", "Pt", "Pt", "Pt", "Pt", "Pt", "Pt", "Pt", "Si", "Si", "Si", "Si", "Si", "Si", "Si", "Si", "Si", "Pt", "Pt", "Pt", "Pt", "Pt", "Pt", "Si", "Si", "Ge", "Ge", "Ge", "Ge", "Ge", "Ge", "Ge", "Ge", "Ge", "Ge", "Ge", "Ge", "Ge", "Ge", "Ge", "Ge", "Ge", "Ge", "Ge", "Ge", "Ge", "Ge", "Ge", "Ge", "Ge", "Ge", "Ge", "Ge", "Ge", "Ge", "Ge", "Ge", "Ge", "Ge", "Ge", "Ge", "Ge", "Ge", "Ge", "Ge", "Ge", "Ge", "Ge", "Ge", "Ge", "Ge", "Ge", "Ge", "Ge", "Ge", "Ge", "Ge", "Ge", "Ge", "Ge", "Ge", "Ge", "Ge", "Ge", "Ge", "Ge", "Ge", "Ge", "Ge", "Ge", "Ge", "Ge", "Ge", "Ge", "Ge", "Ge", "Ge", "Ge", "Ge", "Ge", "Ge", "Ge", "Ge", "Ge", "Ge", "Ge", "Ge", "Ge", "Ge", "Ge", "Ge", "Ge", "Ge", "Ge", "Ge", "Ge", "Ge", "Ge", "Ge", "Ge", "Ge", "Ge", "Ge", "Ge", "Ge", "Ge", "Ge", "Ge", "Ge", "Ge", "Ge", "Ge", "Ge", "Ge", "Ge", "Ge", "Ge", "Ge", "Ge", "Ge", "Ge", "Ge", "Ge", "Ge", "Ge", "Pt", "Pt", "Pt", "Pt", "Pt", "Pt", "Pt", "Pt", "Pt", "Pt", "Pt", "Pt", "Si", "Si", "Si", "Si", "Si", "Si", "Si", "Si", "Si", "Si", "Si", "Si", "Pt", "Pt", "Pt", "Pt", "Pt", "Pt", "Mo", "Mo", "Mo", "Mo", "Mo", "Mo", "Si", "Si", "Si", "Si", "Si", "Si", "Si", "Si", "Si", "Si", "Si", "Si", "Mo", "Mo", "Mo", "Mo", "Mo", "Mo", "Pt", "Pt", "Pt", "Pt", "Pt", "Pt", "Si", "Si", "Si", "Si", "Si", "Si", "Si", "Si", "Si", "Si", "Si", "Si"], "cartesian_positions_angstrom": [[-0.026, 4.237, -17.105], [-10.696, 0.954, -17.107], [-5.368, 4.177, -17.029], [-10.732, 4.179, -17.066], [-16.021, 0.729, -17.014], [-5.386, 0.92, -16.988], [-2.692, 0.9, -16.58], [-8.067, 0.703, -16.6], [-13.342, 0.837, -16.535], [-8.068, 4.367, -16.513], [-2.694, 4.413, -16.494], [-13.44, 4.213, -16.478], [-9.798, 6.044, -15.853], [-15.013, 2.463, -15.678], [-4.488, 6.015, -15.682], [-15.256, 5.975, -15.536], [-9.684, 2.498, -15.483], [-5.198, 2.654, -15.166], [-6.6, 0.398, -14.77], [-1.074, 4.673, -14.667], [-11.838, 4.129, -14.726], [-7.566, 2.514, -14.41], [-0.92, 2.404, -14.39], [-6.249, 5.077, -14.384], [-11.664, 1.737, -14.356], [-2.647, 6.372, -14.29], [-13.302, 6.002, -14.277], [-3.249, 1.831, -14.044], [-10.938, 6.347, -13.852], [-0.089, 2.398, -12.056], [-7.96, 2.364, -11.992], [-13.948, 5.892, -11.912], [-6.057, 5.726, -11.989], [-2.071, 5.865, -11.92], [-11.986, 2.255, -11.959], [-3.931, 2.325, -11.776], [-10.075, 5.865, -11.707], [-14.037, 3.499, -11.264], [-16.061, 6.996, -11.208], [-7.999, 0.048, -11.112], [-10.01, 3.47, -11.123], [-5.987, 3.454, -11.053], [-4.08, 6.937, -11.037], [-1.975, 3.565, -11.004], [-12.053, 0.052, -10.835], [-14.046, 3.481, -8.717], [-16.045, 0.024, -8.686], [-8.008, 6.956, -8.631], [-10.019, 3.48, -8.64], [-5.99, 3.478, -8.587], [-4.04, 6.948, -8.579], [-1.98, 3.51, -8.565], [-12.051, 0.029, -8.442], [-16.017, 4.66, -7.808], [-2.005, 1.16, -7.809], [-12.044, 4.612, -7.799], [-8.013, 4.634, -7.799], [-14.079, 1.193, -7.781], [-10.002, 1.173, -7.774], [-6.028, 1.163, -7.769], [-3.998, 4.637, -7.763], [-6.02, 1.158, -5.325], [-8.027, 4.634, -5.325], [-2.007, 1.158, -5.325], [-4.013, 4.634, -5.325], [-14.047, 1.158, -5.325], [0.0, 4.634, -5.325], [-10.033, 1.158, -5.325], [-12.04, 4.634, -5.325], [-4.013, 2.317, -4.506], [-6.02, 5.793, -4.506], [0.0, 2.317, -4.506], [-2.007, 5.793, -4.506], [-12.04, 2.317, -4.506], [-14.047, 5.793, -4.506], [-8.027, 2.317, -4.506], [-10.033, 5.793, -4.506], [-4.013, 2.317, -2.048], [-6.02, 5.793, -2.048], [0.0, 2.317, -2.048], [-2.007, 5.793, -2.048], [-12.04, 2.317, -2.048], [-14.047, 5.793, -2.048], [-8.027, 2.317, -2.048], [-10.033, 5.793, -2.048], [-2.007, 3.476, -1.229], [-4.013, 6.951, -1.229], [-14.047, 3.476, -1.229], [0.0, 6.951, -1.229], [-10.033, 3.476, -1.229], [-12.04, 6.951, -1.229], [-6.02, 3.476, -1.229], [-8.027, 6.951, -1.229], [-2.007, 3.476, 1.229], [-4.013, 6.951, 1.229], [-14.047, 3.476, 1.229], [0.0, 6.951, 1.229], [-10.033, 3.476, 1.229], [-12.04, 6.951, 1.229], [-6.02, 3.476, 1.229], [-8.027, 6.951, 1.229], [0.0, 4.634, 2.048], [-2.007, 1.158, 2.048], [-12.04, 4.634, 2.048], [-14.047, 1.158, 2.048], [-8.027, 4.634, 2.048], [-10.033, 1.158, 2.048], [-4.013, 4.634, 2.048], [-6.02, 1.158, 2.048], [0.0, 4.634, 4.506], [-2.007, 1.158, 4.506], [-12.04, 4.634, 4.506], [-14.047, 1.158, 4.506], [-8.027, 4.634, 4.506], [-10.033, 1.158, 4.506], [-4.013, 4.634, 4.506], [-6.02, 1.158, 4.506], [-14.047, 5.793, 5.325], [0.0, 2.317, 5.325], [-10.033, 5.793, 5.325], [-12.04, 2.317, 5.325], [-6.02, 5.793, 5.325], [-8.027, 2.317, 5.325], [-2.007, 5.793, 5.325], [-4.013, 2.317, 5.325], [-6.026, 5.746, 7.728], [-12.039, 2.264, 7.753], [-10.031, 5.804, 7.799], [-4.034, 2.337, 7.782], [-2.007, 5.774, 7.788], [-8.026, 2.315, 7.81], [-16.054, 2.298, 7.848], [-14.045, 5.826, 7.885], [-4.053, -0.012, 8.461], [-10.084, 3.457, 8.54], [-7.971, 6.93, 8.572], [-2.014, 3.464, 8.63], [-13.993, 3.46, 8.621], [-6.039, 3.47, 8.669], [-11.987, -0.003, 8.738], [-0.065, 6.938, 8.731], [-4.571, 0.05, 10.839], [-7.455, 0.04, 11.005], [-10.389, 3.525, 10.991], [-13.097, 3.548, 10.997], [-2.12, 3.514, 11.089], [-5.87, 3.514, 11.15], [-11.32, 0.048, 11.17], [-0.296, 0.041, 11.223], [-9.408, 1.529, 12.122], [-4.066, 5.009, 12.15], [-9.414, 5.498, 12.145], [-4.068, 2.024, 12.174], [-14.746, 5.253, 12.222], [-14.742, 1.786, 12.21], [-1.382, 1.756, 12.685], [-1.39, 5.283, 12.687], [-12.073, 1.887, 12.686], [-12.085, 5.198, 12.722], [-6.759, 5.268, 12.74], [-6.77, 1.776, 12.751], [-3.123, 0.043, 13.44], [-8.435, 3.523, 13.42], [-13.735, 0.052, 13.444], [-13.888, 3.518, 13.644], [-8.455, 0.042, 13.748], [-3.164, 3.523, 13.785], [-4.971, 5.262, 14.474], [-10.325, 1.809, 14.451], [-4.971, 1.792, 14.482], [-10.325, 5.258, 14.462], [-15.746, 1.778, 14.457], [-15.749, 5.273, 14.458], [-1.345, 0.049, 15.091], [-6.671, 3.527, 15.101], [-12.002, 0.061, 15.062], [-12.008, 3.528, 15.107], [-6.627, 0.052, 15.166], [-1.299, 3.522, 15.134], [-4.002, 3.526, 16.17], [-14.701, 3.524, 16.078], [-9.345, 3.528, 16.07], [-4.002, 0.049, 16.11], [-14.701, 0.054, 16.042], [-9.337, 0.058, 16.119], [-2.227, 5.27, 16.507], [-12.927, 5.276, 16.465], [-7.565, 5.261, 16.509], [-2.225, 1.774, 16.51], [-12.925, 1.783, 16.47], [-7.563, 1.799, 16.515], [-4.892, 5.269, 17.713], [-15.6, 5.274, 17.631], [-10.208, 5.263, 17.696], [-4.89, 1.781, 17.72], [-15.573, 1.781, 17.677], [-10.242, 1.794, 17.667], [-6.664, 3.539, 18.08], [-1.304, 3.516, 18.076], [-12.003, 3.54, 18.046], [-6.659, 0.056, 18.117], [-1.309, 0.046, 18.083], [-12.0, 0.042, 18.032], [-3.982, 3.508, 19.1], [-14.66, 3.561, 19.007], [-9.332, 3.503, 19.059], [-3.967, 0.038, 19.075], [-14.679, 0.03, 19.038], [-9.315, 0.072, 19.079], [-2.286, 5.246, 19.687], [-12.98, 5.273, 19.685], [-7.67, 5.256, 19.722], [-2.299, 1.776, 19.722], [-13.025, 1.788, 19.627], [-7.641, 1.823, 19.728], [-5.837, 3.588, 20.583], [-0.453, 3.506, 20.537], [-11.171, 3.532, 20.575], [-5.77, 0.115, 20.611], [-0.379, 0.029, 20.627], [-11.144, 0.0, 20.513]]}}, {"contact_face": "(010)", "contact_strains_percent": [7.0, -4.8], "area_angstrom2": 97.6, "formula": "Ge98Mo10Pt44Si50", "electron_barrier_eV": 0.66, "hole_barrier_eV": -0.01, "interface_energy_J_per_m2": 0.45, "k_mesh": [4, 2, 1], "largest_force_eV_per_angstrom": 0.096, "relaxation_settled": true, "thickest_mixed_layer_angstrom": 0.0, "contact_atoms": 104, "contact_atoms_over_3.6_angstrom_from_the_semiconductors": 71, "structure_from_the_learned_potential": {"lattice_angstrom": [[0.0, 6.951, 0.0], [-14.047, -3.476, 0.0], [-2.977, -1.717, 39.544]], "species": ["Pt", "Pt", "Pt", "Pt", "Pt", "Pt", "Pt", "Pt", "Pt", "Pt", "Si", "Si", "Si", "Si", "Si", "Si", "Si", "Si", "Si", "Si", "Pt", "Pt", "Pt", "Pt", "Pt", "Pt", "Pt", "Ge", "Ge", "Ge", "Ge", "Ge", "Ge", "Ge", "Ge", "Ge", "Ge", "Ge", "Ge", "Ge", "Ge", "Ge", "Ge", "Ge", "Ge", "Ge", "Ge", "Ge", "Ge", "Ge", "Ge", "Ge", "Ge", "Ge", "Ge", "Ge", "Ge", "Ge", "Ge", "Ge", "Ge", "Ge", "Ge", "Ge", "Ge", "Ge", "Ge", "Ge", "Ge", "Ge", "Ge", "Ge", "Ge", "Ge", "Ge", "Ge", "Ge", "Ge", "Ge", "Ge", "Ge", "Ge", "Ge", "Ge", "Ge", "Ge", "Ge", "Ge", "Ge", "Ge", "Ge", "Ge", "Ge", "Ge", "Ge", "Ge", "Ge", "Ge", "Ge", "Ge", "Ge", "Ge", "Ge", "Ge", "Ge", "Ge", "Ge", "Ge", "Ge", "Ge", "Ge", "Ge", "Ge", "Ge", "Ge", "Ge", "Ge", "Ge", "Ge", "Ge", "Ge", "Ge", "Ge", "Ge", "Ge", "Pt", "Pt", "Pt", "Pt", "Pt", "Pt", "Pt", "Si", "Si", "Si", "Si", "Si", "Si", "Si", "Si", "Si", "Si", "Pt", "Pt", "Pt", "Pt", "Pt", "Pt", "Pt", "Pt", "Pt", "Pt", "Si", "Si", "Si", "Si", "Si", "Si", "Si", "Si", "Si", "Si", "Pt", "Pt", "Pt", "Pt", "Pt", "Mo", "Mo", "Mo", "Mo", "Mo", "Si", "Si", "Si", "Si", "Si", "Si", "Si", "Si", "Si", "Si", "Mo", "Mo", "Mo", "Mo", "Mo", "Pt", "Pt", "Pt", "Pt", "Pt", "Si", "Si", "Si", "Si", "Si", "Si", "Si", "Si", "Si", "Si"], "cartesian_positions_angstrom": [[-5.415, 2.229, -15.554], [-11.072, -2.034, -15.524], [-2.637, 4.295, -15.554], [-8.19, 0.174, -15.42], [-13.867, 2.906, -15.348], [-6.738, 4.755, -14.908], [-3.984, -0.155, -14.893], [-1.118, 1.952, -14.873], [-12.317, 0.552, -14.846], [-9.477, 2.649, -14.787], [-3.441, 2.462, -14.164], [-11.852, 3.132, -14.047], [-9.074, -1.679, -14.074], [-0.801, 4.65, -13.999], [-6.359, 0.618, -13.928], [-5.876, 3.175, -13.324], [-11.085, -0.775, -13.235], [-0.156, 0.588, -13.088], [-2.986, 5.464, -13.111], [-8.524, 1.449, -12.851], [-13.863, -0.414, -12.575], [-5.488, -1.049, -12.519], [-2.558, 0.877, -12.52], [-10.942, 1.532, -12.468], [-7.981, 3.896, -12.377], [-3.878, 3.494, -12.039], [-12.095, -2.511, -11.986], [-7.696, -0.563, -11.445], [-1.588, 3.964, -11.107], [-10.043, 3.471, -11.084], [-4.556, 0.71, -11.028], [-0.995, 6.44, -11.033], [-12.088, -0.077, -10.924], [-6.122, 2.777, -10.834], [-7.964, -0.05, -8.836], [-0.055, 0.015, -8.728], [-1.946, 3.502, -8.672], [-4.046, 0.074, -8.653], [-10.002, 3.439, -8.622], [-12.024, -0.007, -8.498], [-6.017, 3.471, -8.496], [-3.968, 4.673, -7.833], [-9.948, 1.114, -7.83], [-12.048, -2.366, -7.811], [-2.016, 1.19, -7.804], [-8.037, 4.661, -7.79], [-14.042, 1.21, -7.762], [-6.051, 1.13, -7.742], [-8.027, 4.634, -5.325], [-4.013, 4.634, -5.325], [-6.02, 1.158, -5.325], [0.0, 4.634, -5.325], [-2.007, 1.158, -5.325], [-10.033, 1.158, -5.325], [-12.04, -2.317, -5.325], [-6.02, -1.158, -4.506], [-2.007, 5.793, -4.506], [-4.013, 2.317, -4.506], [-12.04, 2.317, -4.506], [0.0, 2.317, -4.506], [-8.027, 2.317, -4.506], [-10.033, -1.158, -4.506], [-6.02, -1.158, -2.048], [-2.007, 5.793, -2.048], [-4.013, 2.317, -2.048], [-12.04, 2.317, -2.048], [0.0, 2.317, -2.048], [-8.027, 2.317, -2.048], [-10.033, -1.158, -2.048], [-4.013, 0.0, -1.229], [0.0, 6.951, -1.229], [-2.007, 3.476, -1.229], [-10.033, 3.476, -1.229], [-12.04, 0.0, -1.229], [-6.02, 3.476, -1.229], [-8.027, 0.0, -1.229], [-4.013, 0.0, 1.229], [0.0, 6.951, 1.229], [-2.007, 3.476, 1.229], [-10.033, 3.476, 1.229], [-12.04, 0.0, 1.229], [-6.02, 3.476, 1.229], [-8.027, 0.0, 1.229], [-2.007, 1.158, 2.048], [-12.04, -2.317, 2.048], [0.0, 4.634, 2.048], [-8.027, 4.634, 2.048], [-10.033, 1.158, 2.048], [-4.013, 4.634, 2.048], [-6.02, 1.158, 2.048], [-2.007, 1.158, 4.506], [-12.04, -2.317, 4.506], [0.0, 4.634, 4.506], [-8.027, 4.634, 4.506], [-10.033, 1.158, 4.506], [-4.013, 4.634, 4.506], [-6.02, 1.158, 4.506], [0.0, 2.317, 5.325], [-10.033, -1.158, 5.325], [-12.04, 2.317, 5.325], [-6.02, -1.158, 5.325], [-8.027, 2.317, 5.325], [-2.007, 5.793, 5.325], [-4.013, 2.317, 5.325], [-14.003, -1.146, 7.763], [-10.021, -1.11, 7.768], [-8.022, 2.336, 7.755], [-2.036, 5.85, 7.796], [-4.015, 2.258, 7.8], [-12.066, 2.323, 7.83], [-5.976, -1.15, 7.853], [-1.999, 3.496, 8.472], [-10.042, 3.519, 8.552], [-0.044, 0.05, 8.658], [-6.004, 3.457, 8.621], [-8.028, 0.032, 8.624], [-12.005, -0.015, 8.696], [-3.987, -0.032, 8.857], [-2.092, 2.872, 10.813], [-9.867, 2.841, 10.883], [-8.553, 0.742, 10.929], [-0.638, 0.714, 11.001], [-6.017, 3.55, 11.082], [-11.762, -0.476, 11.168], [-3.679, -0.528, 11.458], [-8.131, 4.308, 12.059], [-13.974, 0.066, 12.089], [-3.958, 3.94, 12.371], [-12.664, -2.498, 12.492], [-6.869, 1.642, 12.506], [-1.482, 5.901, 12.508], [-9.792, -0.516, 12.621], [-4.485, 1.446, 12.9], [-12.95, 2.034, 13.014], [-7.129, -0.718, 13.084], [-10.371, 3.937, 13.057], [-1.92, 3.105, 13.348], [-10.81, 1.204, 13.861], [-2.287, 0.634, 13.928], [-5.077, 5.367, 14.022], [-13.461, -0.936, 14.211], [-7.806, 3.18, 14.133], [-5.433, 2.705, 14.809], [-13.982, 3.323, 14.843], [-8.283, 0.569, 14.828], [-2.734, 4.742, 14.902], [-11.163, -1.56, 14.896], [-9.855, 2.884, 15.316], [-4.142, 0.21, 15.389], [-12.568, 0.887, 15.534], [-7.006, 4.999, 15.521], [-1.366, 2.236, 15.595], [-0.826, 5.089, 16.346], [-12.108, 3.674, 16.344], [-3.645, 3.022, 16.4], [-6.408, 0.961, 16.288], [-9.248, -1.145, 16.318], [-0.475, 0.693, 17.198], [-11.712, -0.665, 17.178], [-3.267, 5.656, 17.162], [-6.087, 3.539, 17.171], [-8.894, 1.438, 17.116], [-13.992, -0.049, 17.861], [-11.14, 2.082, 17.837], [-2.772, 1.323, 17.874], [-5.529, -0.683, 17.799], [-8.424, 4.081, 17.81], [-1.362, 5.835, 18.791], [-12.624, -2.514, 18.803], [-4.18, 3.779, 18.792], [-6.988, 1.682, 18.743], [-9.786, -0.409, 18.756], [-13.071, 1.757, 19.169], [-10.301, 3.897, 19.216], [-1.859, 3.163, 19.208], [-4.681, 1.11, 19.23], [-7.456, -1.041, 19.104], [-0.442, 0.699, 20.408], [-11.686, -0.651, 20.339], [-3.278, 5.635, 20.317], [-6.045, 3.497, 20.382], [-8.895, 1.449, 20.292], [-2.765, 1.343, 20.779], [-14.006, -0.065, 20.781], [-5.598, -0.77, 20.734], [-8.384, 4.118, 20.736], [-11.208, 2.044, 20.756], [-1.395, 5.822, 21.705], [-12.575, -2.447, 21.74], [-4.124, 3.834, 21.726], [-6.99, 1.674, 21.656], [-9.771, -0.372, 21.672], [-13.114, 1.769, 22.367], [-10.296, 3.924, 22.365], [-1.867, 3.184, 22.41], [-4.691, 1.074, 22.356], [-7.494, -1.016, 22.336], [-2.211, 0.602, 23.2], [-13.422, -0.78, 23.238], [-5.058, 5.461, 23.206], [-7.851, 3.376, 23.151], [-10.666, 1.294, 23.164]]}, "structure_relaxed_in_r2scan": {"lattice_angstrom": [[0.0, 6.951, 0.0], [-14.047, -3.476, 0.0], [-2.991, -1.713, 39.554]], "species": ["Pt", "Pt", "Pt", "Pt", "Pt", "Pt", "Pt", "Pt", "Pt", "Pt", "Si", "Si", "Si", "Si", "Si", "Si", "Si", "Si", "Si", "Si", "Pt", "Pt", "Pt", "Pt", "Pt", "Pt", "Pt", "Ge", "Ge", "Ge", "Ge", "Ge", "Ge", "Ge", "Ge", "Ge", "Ge", "Ge", "Ge", "Ge", "Ge", "Ge", "Ge", "Ge", "Ge", "Ge", "Ge", "Ge", "Ge", "Ge", "Ge", "Ge", "Ge", "Ge", "Ge", "Ge", "Ge", "Ge", "Ge", "Ge", "Ge", "Ge", "Ge", "Ge", "Ge", "Ge", "Ge", "Ge", "Ge", "Ge", "Ge", "Ge", "Ge", "Ge", "Ge", "Ge", "Ge", "Ge", "Ge", "Ge", "Ge", "Ge", "Ge", "Ge", "Ge", "Ge", "Ge", "Ge", "Ge", "Ge", "Ge", "Ge", "Ge", "Ge", "Ge", "Ge", "Ge", "Ge", "Ge", "Ge", "Ge", "Ge", "Ge", "Ge", "Ge", "Ge", "Ge", "Ge", "Ge", "Ge", "Ge", "Ge", "Ge", "Ge", "Ge", "Ge", "Ge", "Ge", "Ge", "Ge", "Ge", "Ge", "Ge", "Ge", "Ge", "Pt", "Pt", "Pt", "Pt", "Pt", "Pt", "Pt", "Si", "Si", "Si", "Si", "Si", "Si", "Si", "Si", "Si", "Si", "Pt", "Pt", "Pt", "Pt", "Pt", "Pt", "Pt", "Pt", "Pt", "Pt", "Si", "Si", "Si", "Si", "Si", "Si", "Si", "Si", "Si", "Si", "Pt", "Pt", "Pt", "Pt", "Pt", "Mo", "Mo", "Mo", "Mo", "Mo", "Si", "Si", "Si", "Si", "Si", "Si", "Si", "Si", "Si", "Si", "Mo", "Mo", "Mo", "Mo", "Mo", "Pt", "Pt", "Pt", "Pt", "Pt", "Si", "Si", "Si", "Si", "Si", "Si", "Si", "Si", "Si", "Si"], "cartesian_positions_angstrom": [[-5.4, 2.25, -15.567], [-11.048, -2.02, -15.468], [-2.679, 4.18, -15.552], [-8.216, 0.15, -15.455], [-13.884, 2.88, -15.329], [-6.747, 4.77, -14.942], [-3.998, -0.195, -14.927], [-1.111, 1.896, -14.88], [-12.314, 0.563, -14.845], [-9.518, 2.624, -14.86], [-3.445, 2.373, -14.127], [-11.894, 3.18, -14.029], [-9.058, -1.628, -14.047], [-0.876, 4.618, -14.039], [-6.392, 0.62, -14.022], [-5.881, 3.189, -13.34], [-11.033, -0.679, -13.2], [-0.108, 0.686, -13.031], [-3.117, 5.318, -13.11], [-8.542, 1.654, -12.8], [-13.881, -0.359, -12.57], [-5.52, -0.963, -12.527], [-2.495, 0.69, -12.624], [-10.938, 1.621, -12.479], [-7.918, 3.968, -12.417], [-3.964, 3.338, -11.988], [-12.033, -2.432, -11.971], [-7.268, 0.242, -11.157], [-1.642, 3.93, -11.063], [-9.958, 3.585, -11.071], [-4.341, 0.712, -11.002], [-0.962, 6.366, -11.006], [-12.093, 0.012, -10.929], [-6.254, 2.704, -10.803], [-7.989, -0.04, -8.716], [-0.069, -0.004, -8.707], [-1.949, 3.476, -8.638], [-4.049, 0.059, -8.62], [-10.023, 3.443, -8.62], [-12.044, -0.002, -8.499], [-6.046, 3.446, -8.488], [-3.984, 4.636, -7.848], [-9.982, 1.124, -7.81], [-12.061, -2.366, -7.827], [-2.022, 1.164, -7.787], [-8.053, 4.632, -7.78], [-14.058, 1.192, -7.754], [-6.053, 1.116, -7.723], [-8.027, 4.634, -5.325], [-4.013, 4.634, -5.325], [-6.02, 1.158, -5.325], [0.0, 4.634, -5.325], [-2.007, 1.158, -5.325], [-10.033, 1.158, -5.325], [-12.04, -2.317, -5.325], [-6.02, -1.158, -4.506], [-2.007, 5.793, -4.506], [-4.013, 2.317, -4.506], [-12.04, 2.317, -4.506], [0.0, 2.317, -4.506], [-8.027, 2.317, -4.506], [-10.033, -1.158, -4.506], [-6.02, -1.158, -2.048], [-2.007, 5.793, -2.048], [-4.013, 2.317, -2.048], [-12.04, 2.317, -2.048], [0.0, 2.317, -2.048], [-8.027, 2.317, -2.048], [-10.033, -1.158, -2.048], [-4.013, 0.0, -1.229], [0.0, 6.951, -1.229], [-2.007, 3.476, -1.229], [-10.033, 3.476, -1.229], [-12.04, 0.0, -1.229], [-6.02, 3.476, -1.229], [-8.027, 0.0, -1.229], [-4.013, 0.0, 1.229], [0.0, 6.951, 1.229], [-2.007, 3.476, 1.229], [-10.033, 3.476, 1.229], [-12.04, 0.0, 1.229], [-6.02, 3.476, 1.229], [-8.027, 0.0, 1.229], [-2.007, 1.158, 2.048], [-12.04, -2.317, 2.048], [0.0, 4.634, 2.048], [-8.027, 4.634, 2.048], [-10.033, 1.158, 2.048], [-4.013, 4.634, 2.048], [-6.02, 1.158, 2.048], [-2.007, 1.158, 4.506], [-12.04, -2.317, 4.506], [0.0, 4.634, 4.506], [-8.027, 4.634, 4.506], [-10.033, 1.158, 4.506], [-4.013, 4.634, 4.506], [-6.02, 1.158, 4.506], [0.0, 2.317, 5.325], [-10.033, -1.158, 5.325], [-12.04, 2.317, 5.325], [-6.02, -1.158, 5.325], [-8.027, 2.317, 5.325], [-2.007, 5.793, 5.325], [-4.013, 2.317, 5.325], [-14.0, -1.133, 7.76], [-10.019, -1.108, 7.761], [-8.007, 2.334, 7.747], [-2.01, 5.84, 7.792], [-3.98, 2.287, 7.797], [-12.028, 2.326, 7.85], [-5.974, -1.157, 7.836], [-1.964, 3.499, 8.52], [-9.996, 3.532, 8.564], [-0.013, 0.05, 8.609], [-5.986, 3.45, 8.594], [-8.016, 0.017, 8.576], [-12.0, -0.023, 8.694], [-3.975, -0.027, 8.773], [-2.156, 2.674, 10.803], [-9.83, 2.812, 10.884], [-8.552, 0.717, 10.863], [-0.585, 0.59, 10.963], [-6.003, 3.593, 11.038], [-11.772, -0.522, 11.172], [-3.589, -0.361, 11.313], [-8.109, 4.35, 12.051], [-14.021, 0.037, 12.06], [-3.959, 4.09, 12.314], [-12.676, -2.533, 12.498], [-6.892, 1.659, 12.482], [-1.515, 5.902, 12.558], [-9.786, -0.462, 12.619], [-4.479, 1.641, 12.695], [-13.029, 2.007, 12.986], [-7.141, -0.665, 13.058], [-10.327, 4.027, 12.994], [-1.972, 3.142, 13.313], [-10.876, 1.185, 13.862], [-2.353, 0.644, 13.962], [-5.092, 5.4, 13.993], [-13.485, -0.998, 14.176], [-7.833, 3.18, 14.098], [-5.448, 2.63, 14.813], [-14.01, 3.296, 14.871], [-8.288, 0.581, 14.831], [-2.739, 4.758, 14.928], [-11.16, -1.584, 14.875], [-9.887, 2.877, 15.259], [-4.171, 0.168, 15.401], [-12.605, 0.799, 15.505], [-6.989, 4.962, 15.456], [-1.38, 2.244, 15.552], [-0.836, 5.08, 16.355], [-12.125, 3.676, 16.311], [-3.67, 3.034, 16.372], [-6.43, 0.95, 16.285], [-9.259, -1.134, 16.279], [-0.505, 0.689, 17.188], [-11.734, -0.714, 17.159], [-3.292, 5.638, 17.176], [-6.106, 3.535, 17.159], [-8.924, 1.434, 17.086], [-14.021, -0.063, 17.858], [-11.182, 2.056, 17.787], [-2.794, 1.33, 17.843], [-5.565, -0.723, 17.789], [-8.446, 4.084, 17.76], [-1.389, 5.827, 18.812], [-12.646, -2.528, 18.791], [-4.209, 3.758, 18.791], [-7.013, 1.669, 18.723], [-9.822, -0.424, 18.742], [-13.099, 1.758, 19.152], [-10.317, 3.865, 19.167], [-1.885, 3.162, 19.211], [-4.701, 1.089, 19.204], [-7.497, -1.044, 19.096], [-0.473, 0.704, 20.405], [-11.721, -0.651, 20.333], [-3.295, 5.595, 20.369], [-6.079, 3.497, 20.369], [-8.916, 1.429, 20.287], [-2.796, 1.314, 20.785], [-14.04, -0.068, 20.789], [-5.626, -0.794, 20.725], [-8.411, 4.098, 20.715], [-11.233, 2.021, 20.739], [-1.41, 5.832, 21.757], [-12.6, -2.469, 21.735], [-4.174, 3.785, 21.753], [-7.006, 1.66, 21.638], [-9.809, -0.393, 21.686], [-13.134, 1.812, 22.354], [-10.315, 3.91, 22.345], [-1.905, 3.178, 22.43], [-4.714, 1.014, 22.355], [-7.526, -1.026, 22.334], [-2.228, 0.616, 23.238], [-13.464, -0.781, 23.221], [-5.083, 5.437, 23.21], [-7.866, 3.351, 23.145], [-10.687, 1.305, 23.169]]}}], "notes_on_the_results": {"notes": ["at hole barriers under 0.02 eV the Fermi level is inside r²SCAN's own valence band, whose holes may hold the barrier up", "the search could add or remove atoms at the chemical potentials given, as if from a reservoir, and the interface energy includes what that gained; had the two crystals been their only source, with pure elements left over, the same cells would give 2.21 J/m², or less if those elements reacted in turn"]}, "run_times": ["structure search with the learned potential PET-MAD, 3 runs (138 to 221 atoms): 997 to 1,278 s each on 16 vCPUs (AMD EPYC).", "r²SCAN relaxation in our DFT code (221 atoms): 438 s on 60 vCPUs (Intel Xeon).", "r²SCAN single point in our DFT code (221 atoms): 335 s on 60 vCPUs (AMD EPYC).", "r²SCAN relaxation in our DFT code (202 atoms): 973 s on 16 vCPUs (Intel Xeon).", "r²SCAN single point in our DFT code (202 atoms): 118 s on 60 vCPUs (AMD EPYC)."]}